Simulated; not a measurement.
{"property": "core-level binding energies and their shifts (XPS)", "surface": "bare In₀.₅Ga₀.₅As(110)", "species": "pyridine (pyridine), adsorbed whole. Its N is bonded to 1 Ga of the surface.", "structure_from": "r²SCAN+rVV10 in our DFT code relaxed it, after a search with a learned potential. It's the lowest structure found in which the adsorbate stays whole, and its reactions, which may lead lower, weren't searched for. In that functional it lies at -1.32 eV from the clean slab and the free adsorbate.", "series": ["Core levels after adsorption of pyridine on the bare (110) faces of zinc-blende semiconductors, changing the compound"], "slab": "The slab was cut from the bulk crystal, with 5 atomic layers and a bare, relaxed back. The lowest 2 are held. Here its cell has 30 As, 15 In, 15 Ga, 5 C, N and 5 H in all, on 1.46 nm², which makes 0.69 of the added species per nm². The alloy is modelled as ordered, with alternate cube planes of In and Ga, so that the two alternate along the face's chains.", "definition": "A binding energy is the energy that takes one electron out of that atom's core shell, with the other electrons relaxed and the nuclei held, as in the main line of an X-ray photoelectron spectrum (XPS). It counts from the clean face's vacuum level, with the substrate's own lines held where they are on the clean face, as spectra are aligned in practice. A measured spectrum counts from the sample's Fermi level, and so lies several eV lower, so it's the distances between the lines here, the substrate's included, that compare with one. A shift is this line less the other, so that a positive one is a higher binding energy. Its initial-state part is the change in the depth of the shell's Kohn–Sham level without a hole, and its final-state part is the rest, which is negative where the hole is better screened. Satellites, multiplets and vibrations are left out.", "method": "Plane-wave PAW DFT in VASP 6.6.1, in r²SCAN, HSE06 and PBEsol, all on that one structure, with a cutoff of 450 eV, real-space projectors, Gaussian smearing of 0.05 eV, a shifted 2×2 mesh, and the Coulomb kernel cut off across the vacuum. The PAW files are As_GW, In_d, Ga_d, C, N_GW and H. Each energy is the difference of two self-consistent total energies, with and without the hole (ΔSCF). The hole is spherical and has no spin, and the rest of the core is frozen. The runs have no spin. The electron leaves the slab. Our own classical correction turns the thin slab, with a hole in every cell, into a thick solid with one hole. It treats the hole as a charge in a layered dielectric (after Komsa and Pasquarello, Phys. Rev. Lett. 110, 095505, 2013), whose permittivity is the slab's own answer to a field in r²SCAN. With a hole the bands' fillings are held, with few or no empty bands, so VASP's warnings of too few bands and of their order are expected. The energy is minimised until a step gains under 3 meV, or for at most 16 steps (twice, if those still gain over 30), in PBEsol from the ground state's orbitals, and then in each other functional from the last one's. That aims at the state which grows out of the ground state, though where the hole pulls an empty level down, electrons can drift into it. HSE06 took one point of that mesh, plus r²SCAN's change from there to the whole mesh. Charges are Bader's, from critic2, and count the hole's own. They're only a rough guide to a shift, since a hole makes its atom's basin swell, and the border between two atoms of one element moves easily. So a species' gain of Bader electrons overstates what the hole draws from the slab, most of all where its atom is bonded to the surface. A bond here is a distance within about 0.4 Å of the sum of two covalent radii.", "scale": "The calculation gives only differences, so each functional is made to match one measured line of each element, which no shift depends on: N 1s at 405.52 eV in NH3 gas (as given by Jana and Herbert, 2023); C 1s at 290.84 eV in CH4 gas (as given by Wang and Chong, 2025); Ga 2p3/2 at 1116.4 eV from the Fermi level in gallium (as given by the X-Ray Data Booklet), with HSE06 made to match r²SCAN on GaMe3 gas instead; As 3d5/2 at 41.7 eV from the Fermi level in arsenic (as given by the X-Ray Data Booklet), with HSE06 made to match r²SCAN on AsH3 gas instead; In 3d5/2 at 443.9 eV from the Fermi level in indium (as given by the X-Ray Data Booklet), with HSE06 made to match r²SCAN on InMe3 gas instead. ", "known_errors": "Our lab check was on bare and ended faces of Si, Ge, diamond and SiC, small organic molecules on Si and Ge, and bare III–V faces. r²SCAN missed 31 measured shifts between two lines of one element in one sample by 0.12 eV on average, or 25% of their mean size (HSE06 by 0.12 eV and PBEsol by 0.14 eV), and by 0.6 at most, and had the right sign in 24 of the 25 of 0.2 eV or more. It missed 6 distances between lines of unlike elements by 0.17 eV on average, or 0.06% (HSE06 by 0.16 eV and PBEsol by 0.24 eV), and by 0.3 at most. In a change of those from one species or surface to another it missed by 0.23 eV, or 25% of the changes' mean size. That met our own marks. It had no case like this one, with such a species on this sort of substrate, so these values' errors may be larger. The scale of Ga, As and In is set in a metallic crystal, and carries over to other materials less well. On such scales r²SCAN's binding energies of gases were off from measurements by -0.1 to +0.1 eV for Sn, -1.2 to -0.3 eV for Ti, -1.1 to -0.3 eV for Cr, +0.3 to +0.4 eV for Fe and +0.2 to +0.9 eV for Co (at most 0.3%), and no other element was tested. A distance between such a line and another element's has that error too, and shifts between like compounds should be surer. On the molecules by which we chose the PAW files, r²SCAN's shifts differed on average from those of all-electron PySCF, whose whole core relaxes, by 0.04 eV for N (1%; 8 molecules; 0.02 eV in the final-state part alone), 0.05 eV for C (1%; 10 molecules; 0.03 eV in the final-state part alone), 0.04 eV for Ga (2%; 4 molecules; 0.29 eV in the final-state part alone), 0.07 eV for As (3%; 3 molecules; 0.03 eV in the final-state part alone) and 0.04 eV for In (2%; 3 molecules; 0.08 eV in the final-state part alone). In tests on a few insulators and semiconductors, a line moved by 0.03 eV on average and 0.16 at most with the holes twice as far apart, at the same coverage (21 holes, in PBEsol); by 0.03 eV on average and 0.10 at most with a thicker slab (9 holes, in PBEsol); by 0.01 eV on average and 0.08 at most with a finer k-mesh (15 holes, in PBEsol); by 0.03 eV on average and 0.13 at most with a cutoff of 600 eV and exact projectors (9 holes, in r²SCAN). Between our thin slabs of one compound, the distance of the substrate's own lines from each other varies by up to about 0.4 eV (0.7 in SrTiO₃). No shift of a surface species from a free molecule was checked against measurements, and such a one also has the error of the face's vacuum level. The lines are for this coverage, and include the field of the species in the other cells. In three PBEsol tests outside metals, a quarter of the coverage moved a line by 0.14 to 0.37 eV, or 14 to 27% of the species' change to the vacuum level. A line also depends on its structure: bonds 0.02 Å shorter moved one molecule's Hf 4f by 0.22 eV.", "substrate": {"about": "Its own lines are of a hole on one atom near the clean slab's middle, which is only 4 Å under its outermost atoms, moved by their initial-state shifts to the mean of that element's atoms there.", "binding_energy_eV": {"In 3d5/2": {"r²SCAN": 449.01, "HSE06": 448.97, "PBEsol": 448.91}, "Ga 2p3/2": {"r²SCAN": 1121.79, "HSE06": 1121.81, "PBEsol": 1121.62}, "As 3d5/2": {"r²SCAN": 45.48, "HSE06": 45.52, "PBEsol": 45.56}}, "electronic_permittivity_in_the_slab's_middle_in_r²SCAN": 11.3, "change_of_the_vacuum_level_from_the_clean_face's_in_r²SCAN_eV": -0.93}, "lines": [{"line": "N 1s", "atom": "N1", "which_is": "N in pyridine, bonded to 2 C, and to Ga of the surface", "atoms_like_it_with_itself": 1, "bond_lengths_ang": {"C": [1.34, 1.34], "surface Ga": [2.1]}, "height_over_the_clean_face's_outermost_heavy_atom_ang": 1.2, "doubt": "Its energy was slow to settle, probably as electrons drifted into a level that the hole pulls down. So every functional's value may include some or all of that transfer, and a measured line may be split, or lie higher. ", "binding_energy_eV": {"r²SCAN": 404.74, "HSE06": 404.85, "PBEsol": 404.73}, "shifts": [{"from": "free pyridine's N bonded to 2 C", "eV": {"r²SCAN": 0.16, "HSE06": 0.24, "PBEsol": 0.04}, "initial-state_part_in_r²SCAN_eV": 2.59, "final-state_part_in_r²SCAN_eV": -2.43}], "in_r²SCAN": {"bader_charge_without_and_with_the_hole_e": [-1.37, -1.25], "species'_gain_of_bader_electrons_with_the_hole": 0.46, "correction_for_the_hole's_images_already_included_eV": 2.23}}, {"line": "C 1s", "atom": "C2", "which_is": "C in pyridine, bonded to H, N and C", "atoms_like_it_with_itself": 2, "bond_lengths_ang": {"H": [1.08], "N": [1.34], "C": [1.38]}, "height_over_the_clean_face's_outermost_heavy_atom_ang": 1.9, "doubt": "Its energy was slow to settle, probably as electrons drifted into a level that the hole pulls down. So every functional's value may include some or all of that transfer, and a measured line may be split, or lie higher. ", "binding_energy_eV": {"r²SCAN": 290.89, "HSE06": 291.03, "PBEsol": 290.84}, "shifts": [{"from": "free pyridine's C bonded to H, N and C", "eV": {"r²SCAN": -0.45, "HSE06": -0.37, "PBEsol": -0.55}, "initial-state_part_in_r²SCAN_eV": 1.69, "final-state_part_in_r²SCAN_eV": -2.14}], "in_r²SCAN": {"bader_charge_without_and_with_the_hole_e": [0.5, -0.74], "species'_gain_of_bader_electrons_with_the_hole": 0.41, "correction_for_the_hole's_images_already_included_eV": 2.32}}, {"line": "C 1s", "atom": "C3", "which_is": "C in pyridine, bonded to H and 2 C", "atoms_like_it_with_itself": 3, "bond_lengths_ang": {"H": [1.08], "C": [1.38, 1.39]}, "height_over_the_clean_face's_outermost_heavy_atom_ang": 3.0, "doubt": "Its energy was slow to settle, probably as electrons drifted into a level that the hole pulls down. So every functional's value may include some or all of that transfer, and a measured line may be split, or lie higher. ", "binding_energy_eV": {"r²SCAN": 290.31, "HSE06": 290.41, "PBEsol": 290.29}, "shifts": [{"from": "free pyridine's C bonded to H and 2 C (the one at 290.70 eV in r²SCAN, 1.39 and 1.39 Å from its heavy neighbours)", "eV": {"r²SCAN": -0.4, "HSE06": -0.33, "PBEsol": -0.52}, "initial-state_part_in_r²SCAN_eV": 1.44, "final-state_part_in_r²SCAN_eV": -1.84}], "in_r²SCAN": {"bader_charge_without_and_with_the_hole_e": [0.02, -1.23], "species'_gain_of_bader_electrons_with_the_hole": 0.36, "range_of_the_like_atoms'_initial-state_shifts_from_this_one_eV": [-0.02, 0.25], "correction_for_the_hole's_images_already_included_eV": 2.42}}, {"line": "Ga 2p3/2", "atom": "Ga4", "which_is": "surface Ga bonded to 3 As, and to N of the species", "atoms_like_it_with_itself": 1, "bond_lengths_ang": {"As": [2.46, 2.47, 2.48], "species N": [2.1]}, "height_over_the_clean_face's_outermost_heavy_atom_ang": -0.5, "binding_energy_eV": {"r²SCAN": 1121.83, "HSE06": 1121.87, "PBEsol": 1121.66}, "shifts": [{"from": "the substrate's own line", "eV": {"r²SCAN": 0.04, "HSE06": 0.06, "PBEsol": 0.04}, "initial-state_part_in_r²SCAN_eV": -0.22, "final-state_part_in_r²SCAN_eV": 0.26}], "in_r²SCAN": {"bader_charge_without_and_with_the_hole_e": [0.84, 0.81], "correction_for_the_hole's_images_already_included_eV": 2.06}}], "agreement_of_the_functionals": {"shifts_whose_sign_they_agree_on": 2, "shifts_whose_sign_they_disagree_on": 0, "other_shifts_within_0.1_eV_of_zero_in_one_or_more": 2, "their_mean_span": "0.14 eV, or 55% of the shifts' mean size"}, "clean_face's_top_atoms'_binding_energies_in_r²SCAN_eV": ["Ga bonded to 3 As, 0.8 Å deep: 1121.99"], "structure": {"about": "In Å, with z along the outward normal. The atoms with lines are numbered, and the rest of the species and the slab's nearest atoms follow.", "cell_ang": [[10.16, 0.0, 0.0], [-0.061, 14.347, 0.0], [0.0, 0.0, 24.0]], "atoms": ["N1 0.00 0.00 0.00", "C2 0.86 -0.78 0.68", "C3 0.48 -1.47 1.81", "Ga4 0.56 1.03 -1.74", "C -0.83 -1.36 2.26", "C -1.72 -0.56 1.55", "C -1.26 0.10 0.43", "H -1.15 -1.89 3.15", "H -2.75 -0.46 1.85", "H -1.92 0.74 -0.16", "H 1.87 -0.82 0.29", "H 1.21 -2.09 2.33", "As 3.00 1.17 -1.42", "As -0.39 3.25 -1.21", "As -0.43 -0.38 -3.52", "In 3.93 -1.17 -2.01", "As 6.37 -1.61 -1.27", "In -2.85 3.61 -1.95"]}, "run_times": ["the ground state of a slab in VASP, in PBEsol and then r²SCAN, with its answer to a field (71 atoms): 1,096 s on 16 vCPUs (AMD EPYC).", "the ground state of a slab in VASP, in PBEsol and then r²SCAN and then HSE06 (71 atoms): 2,098 s on 16 vCPUs (AMD EPYC).", "a core hole of a slab in VASP, in PBEsol and then r²SCAN, 4 runs (71 atoms): 466 to 743 s each on 16 vCPUs (AMD EPYC, Intel Xeon).", "a core hole of a slab in VASP, in PBEsol and then r²SCAN and then HSE06, 4 runs (71 atoms): 873 to 1,744 s each on 16 vCPUs (AMD EPYC, Intel Xeon)."]}